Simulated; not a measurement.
{"formula": "MnInGaO4", "space_group": "Imma", "property": "Bader charges", "method": {"name": "r²SCAN+U (U = 1.7 eV on Mn), with Bader's analysis of the density", "program": "our DFT code", "known_error": "In our tests on over 100 crystals, our DFT code's and VASP's mean charges of an element differed by 0.01 e in the median, and by about 0.3 e at most, in perchlorates, where our DFT code's match a calculation with all the electrons."}, "notes": ["A Bader charge is not an oxidation state: in a salt it's usually smaller, and in an alloy it also counts how the atoms share the space.", "Our own script averages the atoms' charges, and gives any maximum of the density on a bond between two like atoms of a non-metal or metalloid to those atoms.", "The remaining notes are on the crystal's structure and ground state.", "In our tests on oxides of divalent Mn or Ni, the gap in r²SCAN with a U was mostly too narrow, by up to 1.8 eV.", "r²SCAN+U can choose the wrong magnetic order, or give one to a crystal that really has none."], "structure": {"cell": {"a": 6.041, "b": 6.292, "c": 8.705}, "sites": [["Mn", "4c", 0.25, 0.25, 0.25], ["In", "4a", 0, 0, 0], ["Ga", "4e", 0, 0.25, 0.633], ["O", "8h", 0, -0.001, 0.2484], ["O", "8i", 0.2494, 0.25, 0.9986]], "relaxed_in": "r²SCAN+U (U = 1.7 eV on Mn)", "starting_structure": "a calculated one from the Alexandria database"}, "values": {"mean_charges_e": {"Mn": 1.52, "In": 1.94, "Ga": 1.93, "O": -1.35}, "mean_basin_volumes_Å3": {"Mn": 9.4, "In": 11.1, "Ga": 9.3, "O": 13.2}}, "ground_state": {"method": "r²SCAN+U", "program": "our DFT code", "energy_above_hull_meV_per_atom": 52, "magnetic_order": "antiferromagnetic"}, "run_times": {"this_property": ["Our DFT code, r²SCAN+U single point with Bader charges (28 atoms, 120 k-points, spin-polarised): 41 s on 16 vCPUs (AMD EPYC)."]}}